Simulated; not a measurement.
{"formula": "CaEuAuBi", "space_group": "F-43m", "property": "magnetic ordering temperature, exchange couplings and magnons", "method": {"name": "r²SCAN+U (U = 5.4 eV on Eu) linear response, with a classical Monte Carlo", "program": "The DFT code and UppASD 6.0.2"}, "notes": ["These values belong to the calculated collinear order, which may well not be the real one, and another order would have others.", "The spins are turned slightly, with all the electrons free to relax, and the energy is mapped on E = −Σ J e·e over pairs of unit vectors, so a positive J favours parallel spins.", "The model leaves out anisotropy, which can hold a collinear order against a small gain.", "The Curie–Weiss temperature is much rougher than an ordering temperature, and can have the wrong sign where couplings compete.", "A coupling's neighbours are the number of such pairs that an atom of its first site has, on average.", "The values leave out spin–orbit coupling.", "The remaining notes are on the crystal's structure and ground state.", "r²SCAN can make the volume of a compound of divalent Eu 5% too small."], "caution": "Some of these results are doubtful; see the notes after them.", "structure": {"cell": {"a": 7.625}, "sites": [["Ca", "4a", 0, 0, 0], ["Eu", "4b", 0.5, 0.5, 0.5], ["Au", "4c", 0.25, 0.25, 0.25], ["Bi", "4d", 0.75, 0.75, 0.75]], "relaxed_in": "r²SCAN+rVV10", "starting_structure": "a calculated one from the Open Quantum Materials Database"}, "values": {"curie_temperature_K": null, "mean_field_temperature_K": null, "curie_weiss_temperature_K": -4.7, "model_keeps_the_order": false, "magnon_bandwidth_meV": null, "mean_spins_with_what_they_induce_μB": {"Eu": 7.0}, "chief_couplings": [{"pair": "Eu–Eu", "distance_Å": 5.39, "neighbours": 12, "J_meV": -0.15}, {"pair": "Eu–Eu", "distance_Å": 7.63, "neighbours": 6, "J_meV": 0.12}]}, "ground_state": {"method": "r²SCAN+rVV10", "program": "dft", "energy_above_hull_meV_per_atom": 44, "magnetic_order": "ferromagnetic"}, "notes_on_the_results": {"notes": ["Europium's couplings are weak, so they can be sensitive to the PAW data, to the U, and to the orbitals on which that acts, which here are orthogonalised pseudo-atomic ones.", "In this calculation it is an insulator, with a gap of 0.37 eV. That is judged on a k-mesh, between whose points so narrow a gap may close.", "All of one atom's couplings add up to: Eu −1.23 meV. The model fades them out between 7 and 14 Å, and each sum is of the faded ones, though the chief couplings are given whole.", "Cooled in UppASD, the model ends in another collinear order, 1.2 meV per spin below this order. In that state the Eu–Eu pairs at 5.39 Å that are parallel in this order have a mean cosine of −0.33, and the Eu–Eu pairs at 9.34 Å that are parallel in this order have a mean cosine of −0.33.", "In a classical Monte Carlo (UppASD) the cooled state orders at 3.1 K, against 4.8 K in mean field. Since that state isn't the collinear order that was calculated, neither of its temperatures is given as a value. Couplings from small turns may not hold so far from the calculated order, so they suggest only that turning some spins would lower it.", "The response is on a k-mesh of 216 points, with a smearing of 0.05 eV.", "The remaining notes are on the crystal's structure and ground state.", "r²SCAN puts europium's filled 4f states too high, which often closes a gap, and then makes its magnetic order unreliable. In that functional the crystal's electrons nearly fill whole bands, so the real one may well be a semiconductor.", "r²SCAN+rVV10 can choose the wrong magnetic order in a metal."]}, "run_times": {"this_property": ["r²SCAN+U single point (4 atoms, 5×5×5 k-mesh, spin-polarised, light settings): 7 s on 4 vCPUs (Intel Xeon).", "r²SCAN+U single point with exchange couplings (4 atoms, 6×6×6 k-mesh, spin-polarised): 9.4 min on 4 vCPUs (Intel Xeon).", "UppASD, classical Heisenberg Monte Carlo temperature scan with the model's ground state (1 spin and 43 couplings per cell, supercells of some thousands of spins): 1.8 min on 2 vCPUs (AMD EPYC).", "Together these used 42 vCPU-minutes."]}}